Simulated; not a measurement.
{"formula": "BaCeCuTeS2", "space_group": "Cmcm", "property": "electric field gradients and quadrupole couplings", "method": {"name": "r²SCAN+rVV10", "program": "dft", "known_error": "In our tests on 74 crystals, none a known magnet or with a U, 83 quadrupole couplings lay typically 10% from the measured ones, but small ones can be far off, and in four salts with nearly degenerate d orbitals Fe's Mössbauer splittings were mostly 1.6 to 3 times too large."}, "notes": ["The gradients are for atoms at rest. Vzz is the tensor's principal value of largest size. A coupling is the size of eQVzz/h, for the isotope's tabulated quadrupole moment Q (Stone, IAEA, INDC(NDS)-0833, 2021).", "Spin–orbit coupling is left out, which can move the gradients at and beside Ce and Te. In our tests it moved some heavy elements' by next to nothing, and Bi's in Bi₂Se₃ by over half.", "The gradients are those of the magnetic state, whose order, uneven filling of the orbitals or slight distortion can give a site a gradient or an asymmetry that the structure's symmetry forbids. Where it makes a site's atoms differ, the largest is given. An NQR line leaves out the hyperfine field of that order, which would split it.", "The remaining notes are on the crystal's structure and ground state.", "r²SCAN leaves the 4f electron of trivalent Ce at the Fermi level, which can make an insulator a metal. A partly filled 4f shell has several states in r²SCAN, and a calculation can end in one that is up to 0.1 eV per atom above the lowest.", "Beside the open 4f shell of trivalent Ce, Eu or Yb, the gap in r²SCAN+rVV10 usually opens at the 4f levels, and was 4 to 8 times too narrow in our tests on five oxides.", "r²SCAN+rVV10 can choose the wrong magnetic order, or give one to a crystal that really has none."], "caution": "Some of these results are doubtful; see the notes after them.", "values": {"sites": {"Ba": {"Vzz_1e21_V_per_m2": -4.75, "asymmetry": 0.86, "isotope": "137Ba", "quadrupole_coupling_size_MHz": 27.1, "highest_NQR_line_MHz": 15.1}, "Ce": {"Vzz_1e21_V_per_m2": null}, "Cu": {"Vzz_1e21_V_per_m2": 1.99, "asymmetry": 0.92, "Vzz_axis": "along a", "isotope": "63Cu", "quadrupole_coupling_size_MHz": 10.6, "highest_NQR_line_MHz": 6.0}, "Te": {"Vzz_1e21_V_per_m2": -11.8, "asymmetry": 0.31}, "S": {"Vzz_1e21_V_per_m2": 4.95, "asymmetry": 0.14, "isotope": "33S", "quadrupole_coupling_size_MHz": 8.31, "highest_NQR_line_MHz": 4.17}}}, "structure": {"cell": {"a": 4.204, "b": 14.313, "c": 11.456}, "sites": [["Ba", "4c", 0, 0.22, 0.25], ["Ce", "4a", 0, 0, 0], ["Cu", "4c", 0, 0.5227, 0.25], ["Te", "4c", 0, 0.9099, 0.25], ["S", "8f", 0, 0.382, 0.585]], "relaxed_in": "r²SCAN+rVV10", "starting_structure": "a calculated one from the Open Quantum Materials Database"}, "ground_state": {"method": "r²SCAN+rVV10", "program": "dft", "energy_above_hull_meV_per_atom": 54, "magnetic_order": "antiferromagnetic", "kind_of_order_is_decided_in_this_method": false}, "notes_on_the_results": {"notes": ["In 10²¹ V/m², Vzz comes out as +6.68 (asymmetry 0.59) at Ce. That isn't given as a value, since the f shell may be partly filled, and this calculation can't be relied on for which of its orbitals are filled.", "By Löwdin's projections, Cu's d orbitals hold 9.78 electrons, and dxy + dx²−y² − (dxz + dyz)/2 − dz² is −0.02, with z along the axis of Vzz. These counts move charge from anions to cations, so they compare only between sites with like neighbours, and to about 0.03 electron. A positive imbalance makes Vzz more positive, but uneven p orbitals, which aren't counted, often outweigh it.", "Where the asymmetry is near 1, Vzz's sign and axis say little.", "The remaining notes are on the crystal's structure and ground state.", "The magnetic order is undecided, since the lowest states are too close to rank with confidence.", "The gap depends on the order: in r²SCAN+rVV10 and on the same k-points, another state, with a net moment of 1.0 μB per formula unit, has a gap that is 0.07 eV narrower."]}, "run_times": {"this_property": ["r²SCAN+rVV10 single point with electric field gradients (24 atoms, 72 k-points, spin-polarised): 11 min on 16 vCPUs (Intel Xeon).", "r²SCAN+rVV10 single point (24 atoms, 72 k-points, spin-polarised): 16 min on 16 vCPUs (Intel Xeon).", "Together these used 7.3 vCPU-hours."]}}